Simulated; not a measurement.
{"material": "amorphous SiO₂/largely crystalline HfO₂ with an oxide layer of 75% Y and 25% Lu", "family": "dipole layers between amorphous silica and largely crystalline hafnia", "design": {"dopant": "Y", "codopant": "Lu", "share": 25}, "added_cations_1e14_per_cm2": {"Lu": 1.81, "Y": 5.44}, "method": "Learned potentials made this structure. NEP89 quenched the two films, and PET-MAD relaxed them, and then, with every mass set to 25 u, melted the middle of the stack at 5000 K, held it at 3200 K for 4.5 ps, cooled it to 1400 K in 9 ps and then to 100 K, and relaxed it. r²SCAN at 500 eV (PAW, Γ point, dipole correction) then relaxed it for up to 12 steps, towards 0.12 eV/Å. Atoms tagged 0 stayed where the potentials put them, and those tagged 2 moved as one body. The undoped stacks' and crystalline oxides' values were calculated beforehand in the DFT code, with the same PAW files. A threshold shift is the vacuum step of a blank, which is the same stack with a layer of HfO₂, less this stack's.", "check_against_measurements": "This method missed its check: for six elements, differences between mean shifts were 0.32 V off, where 0.25 was allowed and predicting no change gives 0.44. That supports a large change's direction, and not its size. The other quantities are unchecked. No measured shift was compared for Lu. Measured with Y alone, in other stacks: −0.14 V for 0.1 nm of its oxide, and −0.22 V for 0.7 nm (Zheng et al., IEEE Transactions on Electron Devices, 2022).", "limits": "There is no silicon channel, gate metal or fixed charge, and the layer was put at the interface by hand. The potentials have no explicit long-range electrostatics. PET-MAD's energies favour large dipoles more than r²SCAN's do, so it probably exaggerates differences between layers. The slab's free faces can set its gap. The melt's height is fixed by an assumed volume for each oxide, which the added thickness mostly repeats.", "note": "This is one small glass. Its step scatters from glass to glass by 0.6 to 1.2 V, depending on the layer, so only the mean of many is a prediction. A state's shares are as the DFT code divides it among the atoms, and another division would give other shares.", "zero_of_the_shifts": "The blank only adds HfO₂ to HfO₂, which should shift nothing, yet its vacuum step lies 0.26 ± 0.05 V from that of the stack with no layer, for an unknown cause. So the zero of these shifts is unsure by about that much, and those from the blank were mostly more negative than the measured ones.", "threshold_shift_of_all_cells_V": {"mean": -0.288, "standard_error": 0.077, "cells": 128, "mean_from_the_stack_with_no_layer": -0.024}, "r2SCAN": {"vacuum_step_hafnia_less_silica_eV": 0.619, "slab_gap_eV": 2.83, "highest_filled_state_shares": {"Si": 0.0, "O": 0.95, "Hf": 0.05, "Y": 0.0, "Lu": 0.0}, "lowest_empty_state_shares": {"Si": 0.4, "O": 0.58, "Hf": 0.0, "Y": 0.01, "Lu": 0.0}, "threshold_shift_V": -2.531, "largest_force_left_eV_per_angstrom": 0.069, "dopants": {"Lu": {"effective_coordination_number": 4.74, "oxygen_bond_angstrom": 2.216, "share_of_its_oxygens_on_Si": 0.44, "share_of_its_oxygens_on_Hf": 0.56}, "Y": {"effective_coordination_number": 5.46, "oxygen_bond_angstrom": 2.252, "share_of_its_oxygens_on_Si": 0.48, "share_of_its_oxygens_on_Hf": 0.63}}, "Si_O_Si_bridges": 38, "oxygens_on_one_Si": 19, "O_O_bonds": 0}, "structure_from_the_learned_potentials": {"cell_angstrom": [10.5, 10.5, 29.0], "elements": "Si Si O O O O Si Si O Si Si Si O O Si O O O O O Si Si Si O Si Si O O Si Si O Si O O O O O Si Si O O O O O O O O O O O Si O Si O O O Si O O O Si O O O O O O O O Si Si O O O O O O O O Hf Hf O Hf Hf O O Hf O O Hf Hf O O O Hf O O O O O O O Hf O O Hf Hf Hf Hf O O Hf Hf O O O Hf Hf O O O O O O Hf O O Hf Hf O O O O Hf O O Hf O O O Hf O Hf O Y O O Y Y O O Y O Y O O O Y O Lu O O O Lu", "tags": "01010001011101111101010101100000111011110001101110110101101000011001101012222211222222211221121212121111111222211221222111212212121221111122111111111111111111111111", "positions_angstrom": [[0.085, 1.847, 6.152], [1.342, 8.498, 9.341], [5.733, 1.923, 8.815], [3.668, 4.083, 12.137], [9.48, 2.924, 5.521], [9.494, 8.159, 6.092], [8.336, 3.964, 6.148], [0.902, 5.943, 14.179], [6.788, 7.422, 5.863], [2.659, 3.652, 10.922], [6.885, 0.872, 9.18], [5.792, 1.54, 11.869], [6.843, 3.628, 5.574], [10.406, 3.843, 17.529], [7.646, 8.539, 9.089], [10.172, 5.085, 14.742], [8.116, 8.598, 10.548], [6.292, 9.024, 14.408], [8.656, 5.58, 6.044], [7.326, 6.668, 15.189], [0.212, 9.227, 6.444], [10.391, 2.475, 11.335], [4.4, 2.756, 8.42], [9.898, 3.294, 9.998], [8.275, 7.118, 6.524], [1.548, 6.344, 11.144], [3.81, 9.92, 13.676], [4.267, 8.167, 5.081], [3.259, 9.254, 5.831], [3.869, 7.798, 8.2], [1.657, 8.867, 5.72], [5.261, 3.991, 5.834], [6.062, 3.114, 11.45], [2.262, 5.348, 14.948], [0.448, 2.693, 19.996], [4.216, 2.88, 5.209], [1.294, 0.16, 14.035], [7.67, 8.176, 14.856], [4.59, 7.197, 11.048], [3.598, 3.24, 9.689], [1.594, 2.156, 5.603], [10.28, 0.24, 5.956], [2.362, 7.375, 8.627], [4.83, 7.883, 9.552], [2.013, 9.593, 10.298], [8.092, 7.309, 8.145], [8.346, 1.453, 8.952], [9.984, 0.918, 11.414], [5.931, 4.851, 13.369], [3.715, 9.208, 7.402], [5.281, 4.444, 11.968], [9.193, 0.358, 14.143], [5.203, 6.975, 5.76], [5.327, 5.741, 10.965], [8.313, 3.641, 7.729], [5.194, 8.153, 12.209], [4.778, 8.641, 13.76], [0.012, 2.103, 7.754], [0.582, 7.39, 10.331], [4.516, 6.73, 7.2], [3.172, 1.799, 5.88], [5.078, 5.465, 5.135], [3.427, 1.845, 7.491], [9.932, 3.292, 12.616], [1.786, 4.911, 10.41], [3.462, 0.288, 5.324], [4.916, 3.97, 7.447], [6.68, 1.086, 13.141], [6.936, 9.843, 8.46], [9.313, 2.744, 8.622], [1.746, 3.614, 20.207], [0.502, 9.185, 8.062], [8.481, 2.665, 15.183], [4.372, 4.249, 22.106], [1.896, 2.493, 23.864], [4.705, 5.998, 23.918], [9.955, 2.491, 23.918], [1.896, 5.996, 23.864], [5.05, 1.343, 15.959], [9.727, 5.798, 18.23], [3.262, 9.495, 22.391], [7.145, 9.497, 23.862], [5.85, 7.744, 23.492], [0.598, 4.24, 23.493], [4.372, 0.746, 22.107], [1.845, 7.746, 21.905], [0.598, 7.742, 23.492], [1.666, 2.494, 15.684], [3.146, 6.179, 20.308], [0.601, 0.741, 23.494], [8.513, 9.494, 22.391], [8.208, 2.728, 20.203], [5.806, 6.127, 19.48], [9.625, 0.743, 22.106], [1.727, 4.214, 16.725], [7.095, 7.742, 21.905], [10.324, 0.945, 18.297], [1.896, 9.494, 23.864], [0.593, 9.372, 19.651], [7.146, 5.997, 23.865], [8.539, 7.416, 18.152], [2.664, 7.945, 18.302], [7.022, 4.44, 19.872], [5.316, 3.662, 19.003], [0.703, 9.144, 16.546], [1.599, 7.642, 19.935], [1.497, 0.73, 19.67], [3.261, 5.998, 22.391], [5.848, 0.744, 23.493], [4.704, 9.494, 23.918], [7.143, 2.494, 23.863], [2.41, 7.605, 16.266], [10.408, 9.302, 14.763], [9.956, 5.992, 23.916], [1.845, 4.245, 21.908], [8.382, 9.207, 15.971], [8.512, 2.492, 22.392], [8.512, 5.992, 22.39], [4.702, 2.498, 23.919], [5.779, 8.931, 18.806], [3.054, 9.601, 20.264], [2.193, 4.376, 18.84], [9.622, 4.24, 22.107], [7.414, 1.725, 17.508], [3.262, 2.497, 22.391], [7.095, 0.744, 21.907], [8.355, 9.314, 20.155], [5.847, 4.246, 23.494], [9.104, 2.528, 18.449], [7.092, 4.246, 21.908], [8.26, 6.0, 20.315], [1.845, 0.747, 21.906], [9.623, 7.743, 22.104], [7.164, 7.789, 19.725], [8.798, 8.343, 13.642], [3.575, 9.278, 16.412], [5.641, 2.824, 17.161], [6.301, 4.17, 15.958], [4.374, 7.746, 22.104], [9.955, 9.492, 23.918], [3.948, 9.484, 18.435], [0.318, 6.179, 19.784], [4.11, 5.366, 18.712], [1.033, 7.553, 14.537], [9.458, 9.45, 18.182], [0.934, 6.233, 17.071], [4.053, 7.418, 14.534], [7.956, 4.639, 14.525], [10.394, 2.211, 14.41], [4.241, 1.245, 11.746], [3.975, 6.392, 16.997], [7.285, 0.831, 15.317], [0.926, 5.938, 12.565], [8.342, 10.185, 12.189], [2.811, 0.707, 18.113], [8.126, 4.436, 18.198], [3.792, 3.877, 16.86], [4.623, 5.361, 15.161], [3.015, 7.03, 11.371], [2.489, 0.174, 12.067], [6.671, 0.592, 10.766], [2.898, 2.472, 20.354], [1.619, 2.431, 11.347], [2.99, 0.684, 15.709]]}, "structure_after_r2SCAN": {"cell_angstrom": [10.5, 10.5, 29.0], "elements": "Si Si O O O O Si Si O Si Si Si O O Si O O O O O Si Si Si O Si Si O O Si Si O Si O O O O O Si Si O O O O O O O O O O O Si O Si O O O Si O O O Si O O O O O O O O Si Si O O O O O O O O Hf Hf O Hf Hf O O Hf O O Hf Hf O O O Hf O O O O O O O Hf O O Hf Hf Hf Hf O O Hf Hf O O O Hf Hf O O O O O O Hf O O Hf Hf O O O O Hf O O Hf O O O Hf O Hf O Y O O Y Y O O Y O Y O O O Y O Lu O O O Lu", "tags": "01010001011101111101010101100000111011110001101110110101101000011001101012222211222222211221121212121111111222211221222111212212121221111122111111111111111111111111", "positions_angstrom": [[0.085, 1.847, 6.152], [1.324, 8.48, 9.338], [5.733, 1.923, 8.815], [3.56, 4.074, 12.153], [9.48, 2.924, 5.521], [9.494, 8.159, 6.092], [8.336, 3.964, 6.148], [0.639, 6.058, 14.17], [6.788, 7.422, 5.863], [2.612, 3.652, 10.891], [6.883, 0.869, 9.173], [5.666, 1.56, 11.828], [6.843, 3.628, 5.574], [10.117, 3.997, 17.539], [7.675, 8.551, 9.1], [9.891, 5.189, 14.671], [8.111, 8.642, 10.564], [6.029, 9.141, 14.479], [8.656, 5.58, 6.044], [7.115, 6.857, 15.334], [0.212, 9.227, 6.444], [10.388, 2.435, 11.321], [4.4, 2.756, 8.42], [9.873, 3.276, 10.002], [8.275, 7.118, 6.524], [1.459, 6.345, 11.148], [3.608, 9.971, 13.615], [4.267, 8.167, 5.081], [3.259, 9.254, 5.831], [3.869, 7.798, 8.2], [1.657, 8.867, 5.72], [5.261, 3.991, 5.834], [5.951, 3.154, 11.484], [1.968, 5.48, 14.988], [0.168, 2.849, 20.037], [4.216, 2.88, 5.209], [1.108, 0.292, 14.077], [7.429, 8.351, 14.929], [4.503, 7.22, 11.078], [3.581, 3.31, 9.652], [1.594, 2.156, 5.603], [10.28, 0.24, 5.956], [2.362, 7.375, 8.627], [4.778, 7.884, 9.575], [1.961, 9.582, 10.299], [8.092, 7.309, 8.145], [8.342, 1.442, 8.918], [9.972, 0.881, 11.392], [5.731, 4.899, 13.456], [3.715, 9.208, 7.402], [5.168, 4.474, 12.025], [8.985, 0.522, 14.155], [5.203, 6.975, 5.76], [5.242, 5.762, 11.017], [8.313, 3.641, 7.729], [5.073, 8.186, 12.242], [4.572, 8.702, 13.77], [0.012, 2.103, 7.754], [0.527, 7.37, 10.274], [4.516, 6.73, 7.2], [3.172, 1.799, 5.88], [5.078, 5.465, 5.135], [3.427, 1.845, 7.491], [9.985, 3.282, 12.585], [1.705, 4.906, 10.428], [3.462, 0.288, 5.324], [4.916, 3.97, 7.447], [6.486, 1.096, 13.13], [6.935, 9.837, 8.46], [9.313, 2.744, 8.622], [1.462, 3.773, 20.241], [0.502, 9.185, 8.062], [8.179, 2.812, 15.171], [4.118, 4.421, 22.114], [1.642, 2.665, 23.872], [4.451, 6.17, 23.926], [9.701, 2.663, 23.927], [1.642, 6.168, 23.873], [4.778, 1.483, 15.952], [9.42, 5.962, 18.304], [3.008, 9.667, 22.399], [6.891, 9.669, 23.871], [5.596, 7.916, 23.501], [0.344, 4.413, 23.502], [4.118, 0.918, 22.115], [1.591, 7.918, 21.913], [0.344, 7.914, 23.5], [1.396, 2.649, 15.758], [2.899, 6.36, 20.311], [0.347, 0.914, 23.502], [8.259, 9.666, 22.399], [7.934, 2.89, 20.206], [5.55, 6.279, 19.462], [9.371, 0.915, 22.114], [1.445, 4.374, 16.792], [6.841, 7.914, 21.914], [10.077, 1.126, 18.301], [1.642, 9.666, 23.872], [0.315, 9.544, 19.664], [6.892, 6.169, 23.873], [8.284, 7.597, 18.162], [2.358, 8.105, 18.303], [6.749, 4.595, 19.89], [5.042, 3.792, 19.058], [0.436, 9.311, 16.565], [1.322, 7.814, 19.958], [1.247, 0.888, 19.686], [3.007, 6.17, 22.399], [5.594, 0.916, 23.501], [4.45, 9.667, 23.926], [6.889, 2.666, 23.871], [2.113, 7.729, 16.296], [10.194, 9.459, 14.787], [9.702, 6.164, 23.924], [1.591, 4.417, 21.916], [8.122, 9.417, 16.007], [8.258, 2.664, 22.4], [8.258, 6.165, 22.399], [4.448, 2.67, 23.927], [5.5, 9.059, 18.798], [2.79, 9.772, 20.255], [1.902, 4.548, 18.878], [9.368, 4.412, 22.115], [7.143, 1.86, 17.501], [3.008, 2.669, 22.399], [6.841, 0.916, 21.915], [8.071, 9.484, 20.149], [5.593, 4.418, 23.502], [8.821, 2.682, 18.458], [6.838, 4.418, 21.916], [8.01, 6.154, 20.298], [1.591, 0.919, 21.914], [9.369, 7.916, 22.112], [6.898, 7.947, 19.734], [8.538, 8.495, 13.694], [3.295, 9.39, 16.405], [5.327, 2.933, 17.223], [5.98, 4.325, 16.076], [4.12, 7.919, 22.112], [9.701, 9.664, 23.926], [3.673, 9.615, 18.435], [0.061, 6.348, 19.825], [3.848, 5.501, 18.755], [0.735, 7.669, 14.536], [9.174, 9.643, 18.208], [0.601, 6.387, 17.088], [3.827, 7.485, 14.526], [7.661, 4.83, 14.728], [10.146, 2.384, 14.485], [4.135, 1.236, 11.599], [3.616, 6.475, 17.015], [7.012, 0.967, 15.333], [0.791, 6.026, 12.562], [8.226, 10.272, 12.225], [2.554, 0.85, 18.1], [7.838, 4.588, 18.198], [3.505, 3.967, 16.905], [4.3, 5.431, 15.194], [2.927, 7.023, 11.374], [2.331, 0.234, 12.058], [6.632, 0.644, 10.756], [2.628, 2.64, 20.352], [1.601, 2.398, 11.255], [2.705, 0.829, 15.768]]}, "run_times": ["melt and quench of 2 cells with the learned potential PET-MAD, 64 runs (164 atoms): 2,551 to 5,134 s each on 4 vCPUs (AMD EPYC, Intel Xeon).", "r²SCAN relaxation, 128 runs (164 atoms): 140 to 786 s each on 16 vCPUs (AMD EPYC, Intel Xeon).", "HSE06 single point, 4 runs (164 atoms): 558 to 772 s each on 16 vCPUs (AMD EPYC)."]}